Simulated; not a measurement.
{"formula": "Ho2Sn2O7", "space_group": "Fd-3m", "property": "phonon spectrum", "method": {"name": "harmonic phonons by finite displacements in r²SCAN", "program": "Our DFT code for the forces and phonopy 4.13 for the interpolation, with our own scripts for the force constants and sums", "known_error": "In our tests of r²SCAN on insulators without moments, the highest optical frequency at Γ, without any longitudinal shift, was typically 1.3% from the measured one (91 crystals) and the entropy at 298 K 1.2% (62), with nine in ten within about 6 and 4%, but one soft polar mode was 30% too low."}, "notes": ["The force constants are from frozen waves at 3 distinct wavevectors, on a superlattice that is at least 14 Å across.", "The LO–TO splitting is from Born charges and ε∞ found by perturbation theory in our DFT code with r²SCAN.", "The sums over the modes are given whether or not the crystal survives to each temperature, and leave out anharmonicity and thermal expansion.", "The sums also lack the part of the 4f electrons that are held in the core.", "An instability between the calculated wavevectors could be missed, as could a weak one to a uniform strain.", "The Debye temperature is that of a Debye spectrum with the same mean frequency, and can lie far from the usual one, which rests on the sound waves.", "The dispersion's lines are in the reciprocal axes of the conventional cell, and run from Γ up to the wave that doubles the primitive cell. A point with * is interpolated, which is least sure for the lowest branches, and can make a real mode imaginary. At ζ = 0 the longitudinal modes have their shift for that direction.", "Our tests of these vibrations against measurement had no crystal with a partly filled 4f shell in the core.", "The values leave out spin–orbit coupling.", "The remaining notes are on the crystal's structure and ground state.", "Ho is calculated as trivalent, with its 4f electrons held in the core, so their moment and levels are left out. Its PAW file is pslibrary's, regenerated with an added f projector that was set by agreement with VASP.", "The gap in r²SCAN is usually too narrow, but the 4f levels that are left out, above all Pr's and Tb's, can really lie inside a wide gap, and make the real one narrower still.", "The ground state's values with spin–orbit coupling are our DFT code's without it, plus the changes that VASP finds in r²SCAN, since our DFT code can't add it with our PAW files that hold 4f electrons in the core."], "structure": {"origin_choice": 2, "cell": {"a": 10.355}, "sites": [["Ho", "16c", 0, 0, 0], ["Sn", "16d", 0.5, 0.5, 0.5], ["O", "8a", 0.125, 0.125, 0.125], ["O", "48f", 0.4112, 0.125, 0.125]], "relaxed_in": "r²SCAN", "starting_structure": "a calculated one from the Materials Project"}, "values": {"has_imaginary_modes": false, "highest_frequency_cm-1": 774, "optical_frequencies_at_gamma_cm-1": [60, 60, 60, 98, 98, 99, 99, 99, 130, 130, 130, 165, 165, 165, 169, 169, 206, 206, 206, 232, 241, 241, 241, 277, 298, 298, 298, 311, 311, 311, 312, 312, 312, 347, 347, 347, 355, 355, 415, 415, 415, 417, 417, 436, 436, 436, 460, 496, 539, 539, 539, 567, 567, 567, 630, 630, 630, 718, 718, 718, 754, 754, 754], "frequencies_at_zone_boundary_cm-1": {"L": [61, 66, 66, 78, 78, 95, 95, 114, 114, 122, 125, 125, 149, 152, 156, 156, 175, 175, 184, 191, 196, 196, 203, 203, 208, 255, 258, 286, 286, 294, 306, 311, 311, 314, 335, 335, 344, 344, 397, 397, 399, 399, 399, 405, 405, 424, 432, 432, 472, 476, 528, 542, 542, 547, 567, 582, 582, 640, 640, 686, 689, 689, 718, 763, 763, 768], "X": [66, 66, 80, 80, 88, 88, 95, 95, 124, 124, 130, 130, 161, 161, 161, 161, 171, 171, 173, 173, 187, 187, 202, 202, 236, 236, 257, 257, 286, 286, 312, 312, 312, 312, 347, 347, 348, 348, 374, 374, 391, 391, 392, 392, 431, 431, 440, 440, 469, 469, 534, 534, 549, 549, 562, 562, 624, 624, 655, 655, 703, 703, 730, 730, 773, 773]}, "dispersion_cm-1": {"(ζ, 0, 0)": {"ζ = 0": [0, 0, 0, 60, 60, 60, 98, 98, 99, 99, 112, 130, 130, 134, 165, 165, 165, 169, 169, 206, 206, 232, 239, 241, 241, 241, 277, 298, 298, 298, 311, 311, 311, 311, 311, 311, 347, 347, 355, 355, 415, 415, 415, 417, 417, 422, 436, 436, 460, 496, 512, 539, 539, 539, 567, 567, 567, 630, 630, 703, 718, 718, 718, 754, 754, 754], "ζ = 1/2*": [50, 50, 68, 68, 68, 90, 95, 107, 107, 108, 128, 128, 136, 148, 154, 154, 170, 170, 176, 194, 194, 216, 221, 221, 236, 255, 263, 267, 295, 298, 300, 300, 313, 313, 330, 330, 349, 349, 369, 374, 399, 405, 405, 409, 422, 430, 433, 433, 465, 480, 533, 537, 537, 546, 564, 564, 596, 627, 627, 702, 709, 709, 712, 747, 765, 765], "ζ = 1": [66, 66, 80, 80, 88, 88, 95, 95, 124, 124, 130, 130, 161, 161, 161, 161, 171, 171, 173, 173, 187, 187, 202, 202, 236, 236, 257, 257, 286, 286, 312, 312, 312, 312, 347, 347, 348, 348, 374, 374, 391, 391, 392, 392, 431, 431, 440, 440, 469, 469, 534, 534, 549, 549, 562, 562, 624, 624, 655, 655, 703, 703, 730, 730, 773, 773]}, "(ζ, ζ, 0)": {"ζ = 0": [0, 0, 0, 60, 60, 60, 98, 98, 99, 99, 112, 130, 130, 134, 165, 165, 165, 169, 169, 206, 206, 232, 239, 241, 241, 241, 277, 298, 298, 298, 311, 311, 311, 311, 311, 311, 347, 347, 355, 355, 415, 415, 415, 417, 417, 422, 436, 436, 460, 496, 512, 539, 539, 539, 567, 567, 567, 630, 630, 703, 718, 718, 718, 754, 754, 754], "ζ = 1/2*": [64, 66, 71, 71, 81, 90, 102, 115, 116, 118, 124, 128, 141, 149, 154, 159, 163, 178, 181, 186, 188, 200, 206, 221, 222, 253, 265, 267, 284, 289, 305, 305, 316, 317, 337, 338, 343, 351, 376, 395, 396, 397, 399, 407, 414, 425, 433, 436, 471, 475, 532, 540, 541, 545, 563, 580, 585, 643, 643, 666, 694, 711, 715, 754, 764, 772], "ζ = 1": [66, 66, 80, 80, 88, 88, 95, 95, 124, 124, 130, 130, 161, 161, 161, 161, 171, 171, 173, 173, 187, 187, 202, 202, 236, 236, 257, 257, 286, 286, 312, 312, 312, 312, 347, 347, 348, 348, 374, 374, 391, 391, 392, 392, 431, 431, 440, 440, 469, 469, 534, 534, 549, 549, 562, 562, 624, 624, 655, 655, 703, 703, 730, 730, 773, 773]}, "(ζ, ζ, ζ)": {"ζ = 0": [0, 0, 0, 60, 60, 60, 98, 98, 99, 99, 112, 130, 130, 134, 165, 165, 165, 169, 169, 206, 206, 232, 239, 241, 241, 241, 277, 298, 298, 298, 311, 311, 311, 311, 311, 311, 347, 347, 355, 355, 415, 415, 415, 417, 417, 422, 436, 436, 460, 496, 512, 539, 539, 539, 567, 567, 567, 630, 630, 703, 718, 718, 718, 754, 754, 754], "ζ = 1/4*": [46, 46, 60, 69, 69, 83, 97, 97, 106, 106, 128, 128, 131, 146, 158, 160, 160, 174, 174, 202, 202, 219, 225, 225, 231, 249, 267, 285, 285, 294, 308, 308, 309, 314, 325, 325, 343, 343, 382, 382, 406, 409, 409, 411, 411, 424, 434, 434, 465, 483, 525, 541, 541, 542, 567, 575, 575, 634, 634, 694, 704, 704, 718, 760, 760, 762], "ζ = 1/2": [61, 66, 66, 78, 78, 95, 95, 114, 114, 122, 125, 125, 149, 152, 156, 156, 175, 175, 184, 191, 196, 196, 203, 203, 208, 255, 258, 286, 286, 294, 306, 311, 311, 314, 335, 335, 344, 344, 397, 397, 399, 399, 399, 405, 405, 424, 432, 432, 472, 476, 528, 542, 542, 547, 567, 582, 582, 640, 640, 686, 689, 689, 718, 763, 763, 768]}}, "density_of_states": {"bin_width_cm-1": 40, "percent_of_modes": [0, 7, 7, 9, 9, 5, 4, 9, 6, 6, 9, 3, 0, 6, 4, 3, 2, 4, 2, 3]}, "mean_frequency_cm-1": 344, "mean_frequency_by_element_cm-1": {"Ho": 119, "Sn": 225, "O": 443}, "debye_temperature_of_the_mean_frequency_K": 660, "widest_gap_cm-1": 19, "branch_groups": [{"branches": 48, "range_cm-1": [0, 441], "kinetic_energy_percent": {"O": 51, "Ho": 25, "Sn": 24}}, {"branches": 2, "range_cm-1": [460, 496], "kinetic_energy_percent": {"O": 99}}, {"branches": 4, "range_cm-1": [512, 550], "kinetic_energy_percent": {"O": 93}}, {"branches": 12, "range_cm-1": [562, 774], "kinetic_energy_percent": {"O": 97}}], "zero_point_energy_meV_per_atom": 64.0, "vibrational_free_energy_meV_per_atom": {"50 K": 64, "100 K": 62, "200 K": 52, "298 K": 34, "600 K": -57, "1000 K": -233}, "vibrational_entropy_J_per_K_mol_atoms": {"50 K": 1.6, "100 K": 5.6, "200 K": 13.9, "298 K": 20.9, "600 K": 35.9, "1000 K": 48.1}, "isochoric_heat_capacity_J_per_K_mol_atoms": {"50 K": 3.4, "100 K": 8.5, "200 K": 15.6, "298 K": 19.3, "600 K": 23.2, "1000 K": 24.3}, "isochoric_specific_heat_at_298_K_J_per_g_K": 0.313, "mean_on_site_force_constant_N_per_m": {"Ho": 181, "Sn": 463, "O": 214}, "rms_displacement_along_one_axis_at_298_K_Å": {"Ho": 0.073, "Sn": 0.052, "O": 0.075}, "rms_displacement_along_one_axis_at_0_K_Å": {"Ho": 0.032, "Sn": 0.028, "O": 0.054}}, "ground_state": {"method": "r²SCAN", "program": "our DFT code", "energy_above_hull_meV_per_atom": 0, "magnetic_order_without_4f_moments": "none"}, "notes_on_the_results": {"notes": ["The optical frequencies at Γ are without the shift of the longitudinal modes, which takes none above the highest.", "The zone's boundary is listed only where a wave doubles the cell. The softest mode there has 100% of its kinetic energy on Ho, and moves the atoms mostly across the wavevector. Ho moves furthest."]}, "run_times": {"this_property": ["Our DFT code, r²SCAN single point, 16 runs: from 9 s (22 atoms, 4×4×4 k-mesh) to 2.6 min (44 atoms, 32 k-points) on 4 vCPUs, summing to 19 min.", "Our DFT code, r²SCAN single point, 4 runs: from 12 s (22 atoms, 4×4×4 k-mesh) to 62 s (44 atoms, 32 k-points) on 16 vCPUs, summing to 1.8 min.", "Our DFT code, r²SCAN DFPT permittivity and Born charges with their ground state (22 atoms, 4×4×4 k-mesh, 4×4×4 k-mesh for the field's response in a reduced basis): 4.7 min on 4 vCPUs (Intel Xeon 6975P-C).", "phonopy, phonon spectrum and thermal properties from given force constants (22 atoms): 3 s on 4 vCPUs (AMD EPYC).", "phonopy, phonon density of states from given force constants (22 atoms): 2 s on 4 vCPUs (AMD EPYC).", "phonopy, phonon dispersion from given force constants (22 atoms): 2 s on 4 vCPUs (Intel Xeon).", "Together these used 2.0 vCPU-hours."]}}